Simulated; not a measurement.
{"formula": "Cu3NbSe2S2", "space_group": "Cmm2", "property": "point defect", "of": {"defect": "Se vacancy"}, "method": {"name": "DD-RSH-CAM supercell at one k-point, with the atoms held where r²SCAN left them after a search in PBEsol, and corrected for its size", "program": "VASP 6.6.1, with our DFT code for the band gap and the permittivities, and pydefect 0.10.1 for the correction", "known_error": "Seven anion vacancies' levels were 0.2 eV from measured ones on average."}, "notes": ["Charges from +2 to −2 were calculated, in a supercell of 48 atoms whose images lie 9.8 Å apart. There, at one mean-value k-point, away from Γ, VASP relaxed twelve defect structures with PBEsol, and then, with r²SCAN, the best at each charge that the defect held. A relaxation stops, often at its first step in the second functional, once it is predicted to gain under 4 meV more in the first or 8 meV in the second, and that gain is counted. One that runs out of steps may have up to 50 meV left. The size correction (after Kumagai and Oba) uses a static permittivity of 6.8 to 6.9 by axis.", "The remaining notes are on the crystal's structure and ground state.", "r²SCAN puts Cu's and Ag's filled d levels too high, so such a compound's gap is typically 0.6 to 1.1 eV too narrow, and can close."], "caution": "Some of these results are doubtful; see the notes after them.", "structure": {"cell": {"a": 7.763, "b": 8.004, "c": 5.568}, "sites": [["Cu", "2a", 0, 0, 0], ["Cu", "4c", 0.25, 0.25, 0.4815], ["Nb", "2a", 0, 0, 0.4952], ["Se", "4d", 0.2585, 0, 0.7445], ["S", "4e", 0, 0.2344, 0.2519]], "relaxed_in": "r²SCAN", "starting_structure": "a calculated one from the Materials Project"}, "values": {"host_band_gap_eV": 2.78, "stable_charges": [1, 0], "transition_levels": [{"charges": "+1/0", "above_valence_band_eV": 1.14, "below_conduction_band_eV": 1.63}]}, "ground_state": {"method": "r²SCAN", "program": "our DFT code", "energy_above_hull_meV_per_atom": 0, "magnetic_order": "none"}, "notes_on_the_results": {"notes": ["VASP then ran DD-RSH-CAM on five of the defect's structures and on the perfect cell, with the atoms held. Those are the states that were stable in r²SCAN or might become so, and the hybrid hasn't tested any other charge. The valence-band top is the perfect cell's highest level, moved by r²SCAN's step from its k-point to the true top, and the gap of 2.8 eV is DD-RSH-CAM's by our DFT code. DD-RSH-CAM's share of exact exchange falls from 100% at short range to 15% at long range, which is the inverse of the crystal's electronic permittivity, and is half way between at 0.4 Å. Where a band edge is made of d levels whose shell isn't full, DD-RSH-CAM's gap can be far too wide: by 1 to 3 eV in the monoxides from MnO to NiO (Liu et al., 2020, J. Phys.: Condens. Matter 32, 015502). In our tests it is 0.7 eV too wide in TiO₂, whose shell is empty, and in LiCoO₂, whose cobalt has no moment, it is 6.5 eV where HSE06 gives 4.2. In our tests DD-RSH-CAM gives Cu₂O its measured gap, but makes those of CuCl, CuBr and CuI 0.5 to 0.8 eV too wide.", "As the Fermi level rises through the gap, the defect's charge goes from +1 to 0. (+1/0) lies 1.14 eV above the valence-band top and 1.63 eV below the conduction-band bottom. No negative state was found to be stable in the gap (though the crossing (0/−1) lies only 0.01 eV inside the conduction band).", "Counting from the valence-band top, the study from r²SCAN's energies, in HSE06's gap of 2.3 eV, has (+1/0) at 1.06 eV; (0/−1) at 2.05 eV. That puts (+1/0) 1.25 eV and (0/−1) 0.26 eV below HSE06's conduction-band bottom.", "At a charge of +1, with one unpaired electron and 82% of the atoms' spin on one Nb, its nearest Nb (at first 2.44 Å away) moves by under 0.05 Å on average, and its 3 nearest Cu (at first 2.47 Å away) move about 0.45 Å outwards. At a charge of 0, its nearest Nb (at first 2.44 Å away) moves about 0.15 Å outwards, and its 3 nearest Cu (at first 2.47 Å away) move by up to 0.2 Å outwards and 0.1 Å inwards.", "At a charge of −1, DD-RSH-CAM leaves a force of 1.1 eV/Å, net of any in the perfect cell, on an atom of a localised state that misses being stable by 0.01 eV, so that state might gain up to some tenths of an eV by relaxing."]}, "run_times": {"this_property": ["Our DFT code, r²SCAN DFPT permittivity and Born charges with their ground state (8 atoms, 96 k-points, further k-points of its own for the field's response): 21 s on 16 vCPUs (AMD EPYC).", "Our DFT code, RPA@r²SCAN dielectric matrix at one q-point with its ground state (8 atoms, 2 k-points, 722 empty bands, 150 eV screening cutoff): 11 s on 16 vCPUs (AMD EPYC).", "Our DFT code, DD-RSH-CAM single point (8 atoms, 54 k-points): 45 s on 16 vCPUs (AMD EPYC).", "Our DFT code, DD-RSH-CAM's screened stand-in single point with band energies (8 atoms, 54 k-points, bands at 7 k-points): 83 s on 16 vCPUs (AMD EPYC).", "Our DFT code, r²SCAN single point (8 atoms, 48 k-points): 9 s on 4 vCPUs (AMD EPYC).", "Our DFT code, HSE06 single point with band energies (8 atoms, 54 k-points, bands at 7 k-points): 76 s on 16 vCPUs (AMD EPYC).", "Our DFT code, r²SCAN single point with band energies (8 atoms, 108 k-points, bands at 4 k-points): 10 s on 4 vCPUs (AMD EPYC).", "Our DFT code, r²SCAN DFPT Γ-point phonons, permittivity and Born charges with their ground state (8 atoms, 96 k-points, further k-points of its own for the field's response): 42 s on 16 vCPUs (AMD EPYC).", "pydefect, finite-size charge corrections, 17 runs: 2 to 3 s each on 4 vCPUs (AMD EPYC), summing to 37 s.", "Its runs, timed or not, include those on the perfect crystal, and the semilocal search for the defect's structures."]}}